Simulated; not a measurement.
{"fragment": "H", "formula": "H", "covered_by": "CH3*, 6 in the cell, or 6.0 a nm²", "face": "Rh(111)", "about": "Part of a network of reactions for the thermal atomic layer deposition of Rh on itself. The slab was cut from the crystal at rev-vdW-DF2's lattice (a = 3.811 Å), and is 6.6 Å thick, with its lowest 50% of atoms held. In rev-vdW-DF2's tests of this slab with Cl, CO and an adatom, a finer k-mesh than the energies' moved an energy of adsorption by up to 0.01 eV (0.6%), a wider cell (where the site was the same) by 0.04 eV (2.1%), and more held layers by 0.06 eV (3.0%), where the percentages are of those energies' mean size. The clean slab has no moment in rev-vdW-DF2, but r²SCAN+rVV10 has a magnetic state that is 3 meV an atom lower, which isn't used.", "method": "Plane-wave PAW DFT in our DFT code. rev-vdW-DF2 made the structures and vibrations, from starts that learned potentials proposed, and r²SCAN+rVV10, optB88-vdW and RPBE are single points on those structures. optB88-vdW is close kin to rev-vdW-DF2, so their agreement shows little. RPBE has no dispersion, so it binds large fragments too weakly, to the slab and to each other. A star marks what is adsorbed. Energies are electronic, with no zero-point energy unless they say so. PET-MAD ran with D3 dispersion. The slab is Rh64, with its lowest 32 atoms held, in a cell of 1.01 nm² by 22.5 Å, with a dipole correction. Its k-mesh is 2×2 shifted for structures and 3×3 shifted for energies, which are extrapolated from a Gaussian smearing of 0.2 eV. Each energy had a search for lower electronic states. rev-vdW-DF2's also tested for a magnet, and the other methods have spin only where it found one. In a bond or a structure the slab's atoms are marked (s) and the layer's (l), and z is from the slab's highest atom under the layer alone. Atoms count as bonded within 1.22 times the sum of their covalent radii plus 0.1 Å, and hollows of different stacking aren't told apart. Wavenumbers are with the slab held still, so by the reduced mass the stretch of a bond to one of its atoms is too low, by up to about half where that atom is much the lighter. The layer is held still too, so the stretch of a heavy atom's bond to one of its light atoms can be several times too low. The layer's copies are spectators, and whatever the equation names is added to them. Every structure has that same count, which stay whole on the slab but are arranged anew, and its energy is taken against the layer alone, as its own search arranged it, which needn't be the lowest way. What is added can squeeze the spectators into the rest of a small cell, which can cost more than on a wide face at this coverage. Only a metal atom that is added, bare or in a complex, may bond to spectators, and not if one of its ligands is their like. Any other bond to one counts as another species, and so as another step. Whether such a layer would form, or last at a process's temperature, isn't tested here.", "the_layer_alone_in_rev-vdW-DF2": {"copies_by_their_bonds": {"C to 1 Rh": 3, "C to 3 Rh": 3}}, "known_errors": ["Against 9 binding energies of H, O and small molecules on Ru, Rh and Ir, derived from measurements, the mean absolute error was 0.33 eV (29% of the mean size) in rev-vdW-DF2, 0.49 (43%) in r²SCAN+rVV10, 0.33 (29%) in optB88-vdW and 0.29 (25%) in RPBE. In rev-vdW-DF2, all of them were too strong. RPBE's error is mostly that of NH₃ and two alkanes, which it binds too weakly or not at all. In rev-vdW-DF2, 7 differences between them of over 0.2 eV (0.61 on average) were 25% off, and 100% had the right sign. So rev-vdW-DF2 missed our pass mark (0.2 eV and 25%, with differences under 50% off and 85% right in sign). Trends between faces are barely tested. No measured case had a halogen, a precursor or a large ligand, or was on Mo or a compound.", "That check is of clean faces. Among spectators only two values were checked, water's binding among O on Ru and CO's barrier to burning among O on Rh (with 0.44 of a layer, against the measured 0.5), and the mean absolute error was 0.18 eV (20% of the mean size) in rev-vdW-DF2, 0.33 (37%) in r²SCAN+rVV10, 0.18 (21%) in optB88-vdW and 0.27 (30%) in RPBE. These are too few for a pass.", "A lower arrangement may exist. A fragment that is no step's reactant has seldom had such a start.", "Of 161 random states and tops on covered faces, a search twice as long from another seed found one lower by over 0.1 eV for 29 (18%), by 1.12 eV at most, and only a higher one for 25. It found one for 1 of the 2 that had none.", "In 14 random cases with no spin in the narrower cells, VASP's r²SCAN+rVV10 gave the saddles' heights over their two ends within 0.008 eV of this program's on average (1.0% of their mean size), and 0.04 eV at worst."], "search": "The learned potential PET-MAD relaxed 72 starts, and then 32 changes to the lowest. Some were set aside, as a spectator rose out of contact with the slab (6 starts); a spectator broke up (3 starts). Another learned potential relaxed the lowest again. DFT relaxed 5 of the proposed structures.", "reaction": "0.5 H2(g) → H*", "its_energy_eV": {"covered": {"rev-vdW-DF2": -0.48, "r²SCAN+rVV10": -0.54, "optB88-vdW": -0.52, "RPBE": -0.41, "range": "0.13 eV, 27% of their mean size (0.06 eV without RPBE)", "signs": "agree"}, "clean": {"rev-vdW-DF2": -0.52, "r²SCAN+rVV10": -0.64, "optB88-vdW": -0.46, "RPBE": -0.37}}, "rise_from_the_clean_face_eV": {"rev-vdW-DF2": 0.04, "r²SCAN+rVV10": 0.1, "optB88-vdW": -0.06, "RPBE": -0.04, "range": "0.16 eV, of values near zero (0.16 eV without RPBE)", "signs": "differ"}, "in_rev-vdW-DF2": {"bonded": "H to 3 Rh", "bonded_on_the_clean_face": "H to 3 Rh", "bonds_to_the_slab_Å": {"H1–Rh(s)": [1.84, 1.85, 1.87]}, "bader_charge_e": -0.18, "work_function_eV": {"the_layer_alone": 4.39, "with_it": 4.58}, "wavenumbers_cm-1": "732 806 1093", "to_the_nearest_spectators_Å": ["H1–H(l) 2.91", "H1–H(l) 3.02", "H1–H(l) 3.32"], "structure_Å": "H1 0.00 0.00 0.85; Rh(s) 0.02 -1.56 -0.12; Rh(s) -1.34 0.81 -0.12; Rh(s) 1.39 0.80 -0.12; H(l) -0.52 2.37 2.46; H(l) 2.55 0.79 2.26; H(l) -2.77 1.04 2.35"}, "run_times": ["a search for a fragment's layers with the learned potential PET-MAD (120 atoms): 3,478 s on 16 vCPUs (AMD EPYC).", "anneals by molecular dynamics, and relaxations with a learned potential, and not DFT (88 atoms): 118 s on one shared H100.", "relaxations with a learned potential, and not DFT, 2 runs (88 to 89 atoms): 1 to 2 s each on one shared H100.", "rev-vdW-DF2 relaxation of a slab in our DFT code, 10 runs (88 to 89 atoms): 44 to 168 s each on 16 vCPUs (AMD EPYC, Intel Xeon).", "rev-vdW-DF2 single point on a slab in our DFT code, with a search for lower electronic states, 3 runs (88 to 89 atoms): 54 to 499 s each on 16 vCPUs (AMD EPYC, Intel Xeon).", "a search for a fragment's poses with the learned potential PET-MAD (65 atoms): 43 s on 16 vCPUs (AMD EPYC).", "a search for a fragment's poses among spectators with the learned potential PET-MAD (89 atoms): 382 s on 16 vCPUs (AMD EPYC).", "r²SCAN+rVV10 single point on a slab in our DFT code, with a search for lower electronic states, 2 runs (88 to 89 atoms): 137 to 143 s each on 16 vCPUs (AMD EPYC).", "optB88-vdW single point on a slab in our DFT code, with a search for lower electronic states, 2 runs (88 to 89 atoms): 41 to 47 s each on 16 vCPUs (AMD EPYC).", "RPBE single point on a slab in our DFT code, with a search for lower electronic states, 2 runs (88 to 89 atoms): 28 to 41 s each on 16 vCPUs (AMD EPYC, Intel Xeon).", "rev-vdW-DF2 force constants of an adsorbate by finite differences in our DFT code (89 atoms): 88 s on 16 vCPUs (AMD EPYC)."]}